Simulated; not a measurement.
{"formula": "CuMgP2O7", "space_group": "C2", "property": "refractive index and optical absorption", "method": {"name": "r²SCAN by independent particles, moved to HSE06's gap, without excitons, local fields, phonons or spin–orbit coupling", "program": "dft", "known_error": "We have no test on magnets, and in our tests on 54 other crystals with direct gaps over 1.2 eV, it missed the refractive index measured below the gap by 3% on average."}, "notes": ["The onsets share the error of HSE06's gap. In our tests on nine magnetic oxides of copper, HSE06's gap was always wider than the measured one, by 1.4 eV on average.", "The remaining notes are on the crystal's structure and ground state.", "r²SCAN can choose the wrong magnetic order, or give one to a crystal that really has none."], "caution": "Some of these results are doubtful; see the notes after them.", "values": {"refractive_index_at_long_wavelengths": 1.68, "electronic_permittivity": 2.81, "refractive_index_at_589_nm": 1.7, "refractive_index_at_589_nm_by_polarisation": {"at 31° from a": 1.63, "along b": 1.73, "at 47° from c": 1.74}, "birefringence_at_long_wavelengths": 0.09, "birefringence_at_589_nm": 0.106, "abbe_number": 39, "onset_of_direct_absorption_at_1_per_μm_eV": 4.04, "onset_above_band_gap_eV": 0.1, "onset_of_direct_absorption_at_10_per_μm_eV": 4.56, "direct_absorption_at_589_nm_per_μm": 0, "efficiency_of_an_ideal_solar_cell_0.5_μm_thick_by_direct_absorption_percent": 0.0}, "structure": {"cell": {"a": 6.599, "b": 8.191, "c": 4.541, "beta": 106.4}, "sites": [["Cu", "2a", 0, 0, 0], ["Mg", "2a", 0, 0.3759, 0], ["P", "4c", 0.2085, 0.6982, 0.408], ["O", "2b", 0, 0.7394, 0.5], ["O", "4c", 0.1199, 0.1884, 0.2835], ["O", "4c", 0.1928, 0.5407, 0.2369], ["O", "4c", 0.2302, 0.8468, 0.212]], "relaxed_in": "r²SCAN", "starting_structure": "a calculated one from the Open Quantum Materials Database"}, "ground_state": {"method": "r²SCAN", "program": "dft", "energy_above_hull_meV_per_atom": 22, "magnetic_order": "antiferromagnetic"}, "notes_on_the_results": {"notes": ["Every transition is moved up by 2.61 eV, which makes the least direct gap 4.04 eV, as in HSE06. The band gap in HSE06 is 3.94 eV, and without phonons nothing is absorbed between the two.", "The transition across r²SCAN's least direct gap is weak: its Kane energy 2|p|²/m is 0.02 eV, as a mean over polarisations. No transition at that point up to 3.0 eV higher has a mean Kane energy of 1 eV.", "The polarisations' onsets lie close together: their spread, from where one reaches 1 per μm to where all do, is 0.03 eV.", "Up to 11 eV, the mean ε₂, smoothed by 0.1 eV, has peaks of 1.3 at 5.0 eV, 0.84 at 6.5 eV and 0.35 at 7.6 eV.", "The shift exceeds the gap that it corrects, so the strength of the absorption near the edge is uncertain. Where that absorption is strong, the index is uncertain too, even at long wavelengths. In a magnet one shift for all transitions is crude, and those within an ion's own shell, which colour many such crystals, are missing. Local fields, which are strong in a molecule or a molecular ion, would lower the index most along its bonds, and can halve the birefringence.", "The remaining notes are on the crystal's structure and ground state.", "The crystal lies 22 meV per atom above another structure of this formula, one from the Materials Project in space group P-1.", "Without a U, the gap in r²SCAN of a compound with moments on an open d shell can be several times too narrow."]}, "run_times": {"this_property": ["HSE06 single point with band energies (22 atoms, 30 k-points, bands at 4 k-points, spin-polarised): 56 s on 16 vCPUs (AMD EPYC).", "r²SCAN single point with independent-particle optics (22 atoms, 180 k-points, 137 bands, k·p interpolation between the k-points, spin-polarised): 79 s on 16 vCPUs (AMD EPYC).", "r²SCAN single point with independent-particle optics (22 atoms, 180 k-points, 1 k-point for the optics, 28 empty bands, spin-polarised): 43 s on 16 vCPUs (AMD EPYC).", "Together these used 47 vCPU-minutes."]}}